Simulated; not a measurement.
{"conductor": "Co (fcc)", "space_group": "Fm-3m (225)", "shape": "a free-standing (111) film", "atoms_in_the_bare_cut's_repeat": "Co6", "nominal_thickness_nm_at_PBEsol's_lattice": 1.2, "series": ["The (111) films of Co (fcc)", "Conductors' bare films of about 1.15 nm in thickness"], "about": "The ballistic conductance counts the channels that are open along the current, with the atoms at rest. It's the most that this perfect periodic structure could pass, with ideal contacts, and isn't a resistivity: a real line conducts far less once it's longer than a mean free path, and roughness can scatter its surface's states most.", "method": "Plane-wave PAW DFT in VASP, in PBEsol, r²SCAN and RPBE, at 450 eV, with the datasets Co, about 15 Å of vacuum and no dipole correction. The structure is PBEsol's, and in r²SCAN and RPBE it's scaled evenly to that method's own bulk volume, without being relaxed again. The self-consistent run, which gives the work function, has a Gaussian smearing of 0.06 eV, and k-points that span 60 Å or more. In its fixed potential we took the bands and their slopes at 1664 k-points in PBEsol, on a mesh that is 3 times as fine near the Fermi level. Our own script then continued each level linearly across its cell of that mesh, found the chemical potential at 300 K, and averaged the number of open channels over the electrons' energies. The bulk's values are calculated likewise, along the same direction. The nominal thickness is that of a layer that holds the conductor's atoms at the bulk's mean volume for an atom. The excess energy is at 0 K, over as much of the bulk crystal as its atoms make. 1 fΩ m² is 10⁻¹⁵ Ω m², and one quantum is 77.5 µS.", "structure_found_by": "It's a flat cut through the crystal. It keeps PBEsol's bulk lattice along its plane, in the shortest repeat. PBEsol relaxed all its atoms, both as cut and from a shaken start with no symmetry. The shaken one ended no lower, to within 4 meV, so PBEsol then relaxed the other. Longer repeats and other packings weren't searched, so it needn't be the lowest form, and a real film might reconstruct or break up. PBEsol's relaxation has 0.1 eV of smearing, and k-points that span 40 Å or more. With those it also tried a start with parallel moments and one with mixed signs, and larger moments where a start didn't settle. As in the bulk, it was relaxed with moments, and the lowest state was kept. The other methods start from its moments. Each method's final run also started from larger moments, whose state is taken, with no further relaxation, if it's over 3 meV lower. Another magnetic order may be lower still.", "tests": "Our sums gave free electrons' exact conductance within 1% in one, two and three dimensions, but they can miscount at a node or a small gap, usually upwards, unless the mesh there is very fine. Several metals' bulk conductances are within about 1% of those that a second code, our DFT code, gave by another method, and CoSi's and CuAl2's within 3%. A finer mesh moved most tested bulks' by at most about 1%. In seven films, of Cu, Ru, Mo, NiAl, MoP, CoSi and NbAs, a cutoff of 600 eV, 5 Å more vacuum, denser k-points or a finer mesh for the bands moved r²SCAN's conductance by at most 1.1%, its excess energy by 0.4% and its work function by 0.03 eV (0.7%). ", "lab_check": "The conductance hasn't been checked against measurements. The work functions missed our check, on 24 clean faces of ten elements, in films of 1.5 nm or more, against Derry, Kern and Worth's recommended values (as arXiv:1902.07811 quotes them). On average r²SCAN's were 0.28 eV (5.9%) off, PBEsol's 0.20 eV (4.2%) and RPBE's 0.41 eV (8.7%), mostly too low, where our mark was 5%. Their changes between faces were 38 to 43% off, against a mark of 35%, though about 89% had the right sign.", "results": {"PBEsol": {"ballistic_conductance_along": {"[10-1]": {"in_quanta_of_2e2_over_h_per_nm_of_width": 19.5, "per_area_of_the_cross_section_per_fOhm_m2": 1.26, "the_bulk's_per_fOhm_m2": 1.66, "over_the_bulk's": 0.759, "quanta_with_the_chemical_potential_shifted_by_eV": {"-0.2": 19.7, "-0.1": 17.7, "+0.1": 21.1, "+0.2": 21.8}, "percent_in_the_up_spin": 42, "conductivity_over_the_bulk's_if_all_states_had_one_lifetime": 0.825}, "[1-21]": {"in_quanta_of_2e2_over_h_per_nm_of_width": 18.8, "per_area_of_the_cross_section_per_fOhm_m2": 1.21, "the_bulk's_per_fOhm_m2": 1.68, "over_the_bulk's": 0.724, "quanta_with_the_chemical_potential_shifted_by_eV": {"-0.2": 19.1, "-0.1": 17.0, "+0.1": 20.4, "+0.2": 21.2}, "percent_in_the_up_spin": 41, "conductivity_over_the_bulk's_if_all_states_had_one_lifetime": 0.825}}, "density_of_states_at_the_chemical_potential_per_eV_and_atom_of_the_conductor": 0.857, "the_bulk's_density_of_states": 1.17, "work_function_eV": 5.17, "excess_energy_eV_per_atom": 0.263, "excess_energy_per_nominal_surface_J_m2": 2.44, "moments_in_the_atoms'_spheres_muB": {"least": 1.6, "most": 1.7, "sum": 9.84}}, "r²SCAN": {"lengths_scaled_by": 1.0144, "ballistic_conductance_along": {"[10-1]": {"in_quanta_of_2e2_over_h_per_nm_of_width": 18.9, "per_area_of_the_cross_section_per_fOhm_m2": 1.2, "the_bulk's_per_fOhm_m2": 1.3, "over_the_bulk's": 0.926, "quanta_with_the_chemical_potential_shifted_by_eV": {"-0.2": 18.3, "-0.1": 19.0, "+0.1": 18.6, "+0.2": 18.3}, "percent_in_the_up_spin": 48, "conductivity_over_the_bulk's_if_all_states_had_one_lifetime": 0.89}, "[1-21]": {"in_quanta_of_2e2_over_h_per_nm_of_width": 17.9, "per_area_of_the_cross_section_per_fOhm_m2": 1.14, "the_bulk's_per_fOhm_m2": 1.27, "over_the_bulk's": 0.897, "quanta_with_the_chemical_potential_shifted_by_eV": {"-0.2": 17.6, "-0.1": 18.1, "+0.1": 17.6, "+0.2": 17.2}, "percent_in_the_up_spin": 47, "conductivity_over_the_bulk's_if_all_states_had_one_lifetime": 0.89}}, "density_of_states_at_the_chemical_potential_per_eV_and_atom_of_the_conductor": 0.661, "the_bulk's_density_of_states": 0.623, "work_function_eV": 5.1, "excess_energy_eV_per_atom": 0.266, "excess_energy_per_nominal_surface_J_m2": 2.4, "moments_in_the_atoms'_spheres_muB": {"least": 1.88, "most": 1.91, "sum": 11.34}}, "RPBE": {"lengths_scaled_by": 1.0254, "ballistic_conductance_along": {"[10-1]": {"in_quanta_of_2e2_over_h_per_nm_of_width": 17.9, "per_area_of_the_cross_section_per_fOhm_m2": 1.13, "the_bulk's_per_fOhm_m2": 1.59, "over_the_bulk's": 0.707, "quanta_with_the_chemical_potential_shifted_by_eV": {"-0.2": 19.8, "-0.1": 18.4, "+0.1": 20.1, "+0.2": 21.4}, "percent_in_the_up_spin": 46, "conductivity_over_the_bulk's_if_all_states_had_one_lifetime": 0.823}, "[1-21]": {"in_quanta_of_2e2_over_h_per_nm_of_width": 17.1, "per_area_of_the_cross_section_per_fOhm_m2": 1.08, "the_bulk's_per_fOhm_m2": 1.6, "over_the_bulk's": 0.674, "quanta_with_the_chemical_potential_shifted_by_eV": {"-0.2": 19.0, "-0.1": 17.6, "+0.1": 19.3, "+0.2": 20.6}, "percent_in_the_up_spin": 45, "conductivity_over_the_bulk's_if_all_states_had_one_lifetime": 0.823}}, "density_of_states_at_the_chemical_potential_per_eV_and_atom_of_the_conductor": 0.816, "the_bulk's_density_of_states": 1.24, "work_function_eV": 4.8, "excess_energy_eV_per_atom": 0.206, "excess_energy_per_nominal_surface_J_m2": 1.82, "moments_in_the_atoms'_spheres_muB": {"least": 1.7, "most": 1.77, "sum": 10.38}}}, "agreement_on_the_conductance_per_area": {"[10-1]": {"range_across_methods_as_percent_of_their_mean": 11, "it_is": "below the bulk's in every method"}, "[1-21]": {"range_across_methods_as_percent_of_their_mean": 12, "it_is": "below the bulk's in every method"}}, "inside_the_film": {"about": "In PBEsol. The shares of the conductance along [10-1] weigh each state by its projections on the atoms' spheres, which favour d orbitals.", "layers": 6, "spacings_of_the_top_layers_in_the_bulk_and_here_A": [[1.999, 1.935], [1.999, 2.044], [1.999, 1.973]], "percent_of_the_conductance_by_layer_from_the_top": [["Co", 17.0], ["Co", 14.9], ["Co", 18.1], ["Co", 18.1], ["Co", 14.9], ["Co", 17.0]]}, "structure_in_PBEsol": {"repeat_A": [[2.4482, 0.0, 0.0], [1.2241, 2.1202, 0.0]], "currents'_directions": {"[10-1]": [1.0, 0.0, 0.0], "[1-21]": [0.0, -1.0, 0.0]}, "atoms_A": [["Co", 2.448, 1.413, 7.535], ["Co", 1.224, 0.707, 9.47], ["Co", 0.0, 0.0, 11.514], ["Co", 2.448, 1.413, 13.486], ["Co", 1.224, 0.707, 15.53], ["Co", 0.0, 0.0, 17.465]], "their_moments_muB": [1.72, 1.64, 1.62, 1.62, 1.64, 1.72]}, "run_times": ["PBEsol relaxation of a bulk crystal, in VASP, 2 runs (1 atoms): 10 to 25 s each on 16 vCPUs (AMD EPYC).", "PBEsol bands of a bulk crystal, in VASP (1 atoms): 62 s on 16 vCPUs (AMD EPYC).", "r²SCAN relaxation of a bulk crystal, in VASP, 2 runs (1 atoms): 33 to 88 s each on 16 vCPUs (AMD EPYC, Intel Xeon).", "r²SCAN bands of a bulk crystal, in VASP (1 atoms): 615 s on 16 vCPUs (Intel Xeon).", "RPBE relaxation of a bulk crystal, in VASP, 2 runs (1 atoms): 8 to 26 s each on 16 vCPUs (AMD EPYC, Intel Xeon).", "RPBE bands of a bulk crystal, in VASP (1 atoms): 93 s on 16 vCPUs (AMD EPYC).", "PBEsol relaxation of a film, in VASP, 3 runs (6 atoms): 113 to 486 s each on 16 vCPUs (AMD EPYC).", "PBEsol single point of a film, in VASP, 3 runs (6 atoms): 71 to 183 s each on 16 vCPUs (AMD EPYC).", "single point or bands in VASP, with no result: 1,423 s on 16 vCPUs (AMD EPYC).", "PBEsol bands of a film, in VASP (6 atoms): 1,595 s on 16 vCPUs (Intel Xeon).", "PBEsol single point of a bulk crystal, in VASP (1 atoms): 74 s on 16 vCPUs (AMD EPYC).", "r²SCAN bands of a film, in VASP (6 atoms): 2,344 s on 16 vCPUs (AMD EPYC).", "r²SCAN single point of a film, in VASP (6 atoms): 1,023 s on 16 vCPUs (AMD EPYC).", "r²SCAN single point of a bulk crystal, in VASP (1 atoms): 215 s on 16 vCPUs (AMD EPYC).", "RPBE bands of a film, in VASP (6 atoms): 807 s on 16 vCPUs (AMD EPYC).", "RPBE single point of a film, in VASP (6 atoms): 97 s on 16 vCPUs (Intel Xeon).", "RPBE single point of a bulk crystal, in VASP (1 atoms): 97 s on 16 vCPUs (AMD EPYC)."]}